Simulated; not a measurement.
{"formula": "Cs3KCo2Br8", "space_group": "P-3m1", "property": "band gap", "method": {"name": "HSE06, without phonons or spin–orbit coupling", "program": "dft", "known_error": "In our tests on 44 magnetic insulators of 3d metals, HSE06 missed the measured gap, mostly an edge of absorption, by 0.7 eV on average, and was usually too wide."}, "notes": ["Whether the gap is direct is judged in the zone of the magnetic cell, which is twice as large as the crystal's primitive cell and folds its bands.", "Excitations within a partly filled d shell can absorb light far below this gap.", "The remaining notes are on the crystal's structure and ground state.", "r²SCAN+U+rVV10 can choose the wrong magnetic order, or give one to a crystal that really has none."], "values": {"band_gap_eV": 4.21, "gap_type": "indirect, but nearly direct", "least_direct_gap_eV": 4.22, "sizes_of_the_largest_moments_within_atomic_spheres_μB": {"Co": 2.6}}, "structure": {"cell": {"a": 7.79, "c": 10.057}, "sites": [["Cs", "1a", 0, 0, 0], ["Cs", "2d", "1/3", "2/3", 0.378], ["K", "1b", 0, 0, 0.5], ["Co", "2d", "1/3", "2/3", 0.8013], ["Br", "2d", "1/3", "2/3", 0.0361], ["Br", "6i", 0.1703, 0.8297, 0.7021]], "relaxed_in": "r²SCAN+U+rVV10 (U = 2.3 eV on Co)", "starting_structure": "a calculated one from the Alexandria database"}, "ground_state": {"method": "r²SCAN+U+rVV10", "program": "dft", "energy_above_hull_meV_per_atom": 44, "band_gap_eV": 3.23, "magnetic_order": "antiferromagnetic"}, "run_times": {"this_property": ["HSE06 single point with band energies (28 atoms, 4 k-points, bands at 7 k-points, spin-polarised): 2.7 min on 32 vCPUs (Intel Xeon)."]}}